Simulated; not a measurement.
{"material": "amorphous Mg₀.₇Si₀.₃O₁.₃ on 4H-SiC", "family": "amorphous insulators on GaN and silicon carbide", "design": {"channel": "4H-SiC", "host": "Mg", "guest": "Si", "share": 0.3, "nitrogen": 0}, "what": "one periodic stack of amorphous Mg₀.₇Si₀.₃O₁.₃ and 4H-SiC(0001), with two interfaces", "formula": "Mg35C120H24O77Si135", "method": "Quenched from the melt with the learned potential PET-MAD, and partly relaxed in r²SCAN with the channel's inner planes held. The barriers use this stack's line-up, HSE06 edges for the channel, and dielectric-dependent PBE0 edges for the vibrating glass. The channel is two mirrored halves, whose backs are capped with hydrogen and face each other across a gap.", "check_against_measurements": {"summary": "Barriers for holes were compared with 18 photoemission values from three groups, mostly of simple oxides on GaN. A change of insulator within one group's values was 0.63 eV off, against 1.03 eV for predicting no change, but among the metal oxides alone it was hardly better than predicting no change. Barriers for electrons failed the same check (1.6 eV off, no better than no change), and oxynitrides, the interface's own dipole and the other properties are unchecked.", "properties": {"barrier for holes": {"bar": "missed, with an error in a change of 0.63 eV, where 0.5 was allowed and predicting no change gives 1.03", "least_change_taken_as_resolved": "0.65 eV"}}, "failed": {"barrier for electrons": "an error in a change of 1.63 eV, against a bar of 0.50 and 1.60 for predicting no change"}}, "known_limit": "Against 12 measured cases on GaN and SiC, ten of this method's conduction edges were within about 0.8 eV, as often high as low. MgO's was about 3 eV too low, and that of an oxide of Al and Ti 1.5 eV too high. So a change in the barrier for electrons between insulators was no better than predicting none.", "caveats": ["By our own rule, a cell is partly crystallised if its cations' strongest Bragg peak is over half a perfect crystal's. Glassy ones have 0.15 to 0.4 of it, and some lie between.", "The hybrid's gaps of these glasses can miss those of real films by about 2 eV either way. Silica's is 9.9 eV against a measured 8.9 (Afanas'ev and Stesmans, 2000), and MgO's barriers on GaN are 2.3 eV for holes and 0.1 for electrons, against a measured 1.2 and 2.8 (Supardan and colleagues, 2019)."], "why_null": "On GaN, this method put the conduction edge about 3 eV too low for MgO, and 1.5 eV too high for an oxide of Al and Ti, so it gives no barrier for electrons for insulators like those.", "quench_ps": 13.8, "partly_crystallised": false, "strongest_bragg_peak_of_the_cations": 0.249, "barriers_ev": {"electrons": null, "holes": 2.835}, "r2scan_gap_at_one_k_point_ev": 2.395, "largest_force_left_ev_angstrom": 0.061, "structure_from_learned_potential": {"lattice_angstrom": [[9.228, 5.328, 0.0], [-9.228, 5.328, 0.0], [0.0, 0.0, 45.605]], "sites_fractional": [["Si", 0.9975, 0.499, 0.5998], ["Si", 0.1632, 0.8367, 0.6002], ["Si", 0.9976, 0.0019, 0.598], ["Si", 0.1608, 0.3289, 0.5992], ["Si", 0.3234, 0.6752, 0.6032], ["Si", 0.3307, 0.1683, 0.5982], ["Si", 0.4927, 0.5054, 0.6047], ["Si", 0.6634, 0.8375, 0.601], ["Si", 0.5004, 0.0088, 0.6015], ["Si", 0.6686, 0.3403, 0.6008], ["Si", 0.8311, 0.6692, 0.6001], ["Si", 0.8325, 0.1714, 0.6016], ["C", 0.1621, 0.6699, 0.5869], ["C", 0.3321, 0.002, 0.5869], ["C", 0.165, 0.1674, 0.585], ["C", 0.3273, 0.5048, 0.5899], ["C", 0.4946, 0.8365, 0.5886], ["C", 0.4978, 0.3397, 0.5887], ["C", 0.6609, 0.6672, 0.5882], ["C", 0.8312, 0.003, 0.587], ["C", 0.6659, 0.1709, 0.587], ["C", 0.8335, 0.5041, 0.5863], ["C", 0.9982, 0.836, 0.5863], ["C", 0.9988, 0.3336, 0.5862], ["Si", 0.1663, 0.6672, 0.5456], ["Si", 0.3335, 0.0001, 0.5454], ["Si", 0.1662, 0.1667, 0.5444], ["Si", 0.3327, 0.5017, 0.5466], ["Si", 0.4987, 0.8336, 0.5463], ["Si", 0.5001, 0.3355, 0.5462], ["Si", 0.6648, 0.6659, 0.5463], ["Si", 0.8327, 0.0006, 0.5455], ["Si", 0.6666, 0.1672, 0.5458], ["Si", 0.8334, 0.5005, 0.5454], ["Si", 0.9997, 0.8334, 0.5451], ["Si", 0.9995, 0.333, 0.5453], ["C", 0.1667, 0.5, 0.532], ["C", 0.3333, 0.8333, 0.532], ["C", 0.1667, 1.0, 0.532], ["C", 0.3333, 0.3333, 0.532], ["C", 0.5, 0.6667, 0.532], ["C", 0.5, 0.1667, 0.532], ["C", 0.6667, 0.5, 0.532], ["C", 0.8333, 0.8333, 0.532], ["C", 0.6667, 1.0, 0.532], ["C", 0.8333, 0.3333, 0.532], ["C", 0.0, 0.6667, 0.532], ["C", 0.0, 0.1667, 0.532], ["Si", 0.1667, 0.5, 0.4905], ["Si", 0.3333, 0.8333, 0.4905], ["Si", 0.1667, 1.0, 0.4905], ["Si", 0.3333, 0.3333, 0.4905], ["Si", 0.5, 0.6667, 0.4905], ["Si", 0.5, 0.1667, 0.4905], ["Si", 0.6667, 0.5, 0.4905], ["Si", 0.8333, 0.8333, 0.4905], ["Si", 0.6667, 1.0, 0.4905], ["Si", 0.8333, 0.3333, 0.4905], ["Si", 0.0, 0.6667, 0.4905], ["Si", 0.0, 0.1667, 0.4905], ["C", 0.1667, 0.6667, 0.4767], ["C", 0.3333, 0.0, 0.4767], ["C", 0.1667, 0.1667, 0.4767], ["C", 0.3333, 0.5, 0.4767], ["C", 0.5, 0.8333, 0.4767], ["C", 0.5, 0.3333, 0.4767], ["C", 0.6667, 0.6667, 0.4767], ["C", 0.8333, 0.0, 0.4767], ["C", 0.6667, 0.1667, 0.4767], ["C", 0.8333, 0.5, 0.4767], ["C", 0.0, 0.8333, 0.4767], ["C", 0.0, 0.3333, 0.4767], ["Si", 0.1667, 0.6667, 0.4353], ["Si", 0.3333, 0.0, 0.4353], ["Si", 0.1667, 0.1667, 0.4353], ["Si", 0.3333, 0.5, 0.4353], ["Si", 0.5, 0.8333, 0.4353], ["Si", 0.5, 0.3333, 0.4353], ["Si", 0.6667, 0.6667, 0.4353], ["Si", 0.8333, 0.0, 0.4353], ["Si", 0.6667, 0.1667, 0.4353], ["Si", 0.8333, 0.5, 0.4353], ["Si", 0.0, 0.8333, 0.4353], ["Si", 0.0, 0.3333, 0.4353], ["C", 1.0, 0.5, 0.4216], ["C", 0.1667, 0.8333, 0.4216], ["C", 0.0, 0.0, 0.4216], ["C", 0.1667, 0.3333, 0.4216], ["C", 0.3333, 0.6667, 0.4216], ["C", 0.3333, 0.1667, 0.4216], ["C", 0.5, 0.5, 0.4216], ["C", 0.6667, 0.8333, 0.4216], ["C", 0.5, 1.0, 0.4216], ["C", 0.6667, 0.3333, 0.4216], ["C", 0.8333, 0.6667, 0.4216], ["C", 0.8333, 0.1667, 0.4216], ["Si", 1.0, 0.5, 0.3801], ["Si", 0.1667, 0.8333, 0.3801], ["Si", 0.0, 0.0, 0.3801], ["Si", 0.1667, 0.3333, 0.3801], ["Si", 0.3333, 0.6667, 0.3801], ["Si", 0.3333, 0.1667, 0.3801], ["Si", 0.5, 0.5, 0.3801], ["Si", 0.6667, 0.8333, 0.3801], ["Si", 0.5, 1.0, 0.3801], ["Si", 0.6667, 0.3333, 0.3801], ["Si", 0.8333, 0.6667, 0.3801], ["Si", 0.8333, 0.1667, 0.3801], ["C", 0.1667, 0.6667, 0.3662], ["C", 0.3333, 0.0, 0.3662], ["C", 0.1667, 0.1667, 0.3662], ["C", 0.3333, 0.5, 0.3662], ["C", 0.5, 0.8333, 0.3662], ["C", 0.5, 0.3333, 0.3662], ["C", 0.6667, 0.6667, 0.3662], ["C", 0.8333, 0.0, 0.3662], ["C", 0.6667, 0.1667, 0.3662], ["C", 0.8333, 0.5, 0.3662], ["C", 0.0, 0.8333, 0.3662], ["C", 0.0, 0.3333, 0.3662], ["H", 0.1667, 0.6667, 0.3428], ["H", 0.3333, 0.0, 0.3428], ["H", 0.1667, 0.1667, 0.3428], ["H", 0.3333, 0.5, 0.3428], ["H", 0.5, 0.8333, 0.3428], ["H", 0.5, 0.3333, 0.3428], ["H", 0.6667, 0.6667, 0.3428], ["H", 0.8333, 0.0, 0.3428], ["H", 0.6667, 0.1667, 0.3428], ["H", 0.8333, 0.5, 0.3428], ["H", 0.0, 0.8333, 0.3428], ["H", 0.0, 0.3333, 0.3428], ["Si", 0.003, 0.5037, 0.9968], ["Si", 0.1725, 0.8375, 0.9995], ["Si", 0.0005, 0.0017, 0.9992], ["Si", 0.1674, 0.3338, 0.9993], ["Si", 0.3365, 0.6669, 0.9994], ["Si", 0.3361, 0.1655, 0.9998], ["Si", 0.5062, 0.5033, 0.9988], ["Si", 0.6666, 0.837, 0.0009], ["Si", 0.5021, 0.0011, 0.0017], ["Si", 0.6684, 0.3339, 0.0001], ["Si", 0.8329, 0.6655, 0.9983], ["Si", 0.8351, 0.1688, 0.9999], ["C", 0.1684, 0.668, 0.0121], ["C", 0.3352, 0.0012, 0.0147], ["C", 0.1683, 0.1669, 0.0128], ["C", 0.3361, 0.4998, 0.013], ["C", 0.4994, 0.8333, 0.0147], ["C", 0.501, 0.3343, 0.0132], ["C", 0.6695, 0.6695, 0.0136], ["C", 0.8359, 0.0024, 0.0138], ["C", 0.6688, 0.168, 0.0144], ["C", 0.8368, 0.5017, 0.0126], ["C", 0.0017, 0.8339, 0.012], ["C", 0.0022, 0.3374, 0.0128], ["Si", 0.1665, 0.6665, 0.0545], ["Si", 0.3334, 0.0002, 0.0556], ["Si", 0.1669, 0.1667, 0.0548], ["Si", 0.334, 0.5, 0.0547], ["Si", 0.4996, 0.8329, 0.0556], ["Si", 0.4999, 0.3335, 0.0549], ["Si", 0.6671, 0.6669, 0.055], ["Si", 0.834, 0.0005, 0.0552], ["Si", 0.6672, 0.1671, 0.0554], ["Si", 0.8345, 0.5004, 0.0545], ["Si", 1.0, 0.8333, 0.0545], ["Si", 0.0003, 0.3347, 0.0546], ["C", 0.1667, 0.5, 0.0689], ["C", 0.3333, 0.8333, 0.0689], ["C", 0.1667, 1.0, 0.0689], ["C", 0.3333, 0.3333, 0.0689], ["C", 0.5, 0.6667, 0.0689], ["C", 0.5, 0.1667, 0.0689], ["C", 0.6667, 0.5, 0.0689], ["C", 0.8333, 0.8333, 0.0689], ["C", 0.6667, 1.0, 0.0689], ["C", 0.8333, 0.3333, 0.0689], ["C", 0.0, 0.6667, 0.0689], ["C", 0.0, 0.1667, 0.0689], ["Si", 0.1667, 0.5, 0.1104], ["Si", 0.3333, 0.8333, 0.1104], ["Si", 0.1667, 1.0, 0.1104], ["Si", 0.3333, 0.3333, 0.1104], ["Si", 0.5, 0.6667, 0.1104], ["Si", 0.5, 0.1667, 0.1104], ["Si", 0.6667, 0.5, 0.1104], ["Si", 0.8333, 0.8333, 0.1104], ["Si", 0.6667, 1.0, 0.1104], ["Si", 0.8333, 0.3333, 0.1104], ["Si", 0.0, 0.6667, 0.1104], ["Si", 0.0, 0.1667, 0.1104], ["C", 0.1667, 0.6667, 0.1243], ["C", 0.3333, 0.0, 0.1243], ["C", 0.1667, 0.1667, 0.1243], ["C", 0.3333, 0.5, 0.1243], ["C", 0.5, 0.8333, 0.1243], ["C", 0.5, 0.3333, 0.1243], ["C", 0.6667, 0.6667, 0.1243], ["C", 0.8333, 0.0, 0.1243], ["C", 0.6667, 0.1667, 0.1243], ["C", 0.8333, 0.5, 0.1243], ["C", 0.0, 0.8333, 0.1243], ["C", 0.0, 0.3333, 0.1243], ["Si", 0.1667, 0.6667, 0.1656], ["Si", 0.3333, 0.0, 0.1656], ["Si", 0.1667, 0.1667, 0.1656], ["Si", 0.3333, 0.5, 0.1656], ["Si", 0.5, 0.8333, 0.1656], ["Si", 0.5, 0.3333, 0.1656], ["Si", 0.6667, 0.6667, 0.1656], ["Si", 0.8333, 0.0, 0.1656], ["Si", 0.6667, 0.1667, 0.1656], ["Si", 0.8333, 0.5, 0.1656], ["Si", 0.0, 0.8333, 0.1656], ["Si", 0.0, 0.3333, 0.1656], ["C", 1.0, 0.5, 0.1793], ["C", 0.1667, 0.8333, 0.1793], ["C", 0.0, 0.0, 0.1793], ["C", 0.1667, 0.3333, 0.1793], ["C", 0.3333, 0.6667, 0.1793], ["C", 0.3333, 0.1667, 0.1793], ["C", 0.5, 0.5, 0.1793], ["C", 0.6667, 0.8333, 0.1793], ["C", 0.5, 1.0, 0.1793], ["C", 0.6667, 0.3333, 0.1793], ["C", 0.8333, 0.6667, 0.1793], ["C", 0.8333, 0.1667, 0.1793], ["Si", 1.0, 0.5, 0.2208], ["Si", 0.1667, 0.8333, 0.2208], ["Si", 0.0, 0.0, 0.2208], ["Si", 0.1667, 0.3333, 0.2208], ["Si", 0.3333, 0.6667, 0.2208], ["Si", 0.3333, 0.1667, 0.2208], ["Si", 0.5, 0.5, 0.2208], ["Si", 0.6667, 0.8333, 0.2208], ["Si", 0.5, 1.0, 0.2208], ["Si", 0.6667, 0.3333, 0.2208], ["Si", 0.8333, 0.6667, 0.2208], ["Si", 0.8333, 0.1667, 0.2208], ["C", 0.1667, 0.6667, 0.2347], ["C", 0.3333, 0.0, 0.2347], ["C", 0.1667, 0.1667, 0.2347], ["C", 0.3333, 0.5, 0.2347], ["C", 0.5, 0.8333, 0.2347], ["C", 0.5, 0.3333, 0.2347], ["C", 0.6667, 0.6667, 0.2347], ["C", 0.8333, 0.0, 0.2347], ["C", 0.6667, 0.1667, 0.2347], ["C", 0.8333, 0.5, 0.2347], ["C", 0.0, 0.8333, 0.2347], ["C", 0.0, 0.3333, 0.2347], ["H", 0.1667, 0.6667, 0.2581], ["H", 0.3333, 0.0, 0.2581], ["H", 0.1667, 0.1667, 0.2581], ["H", 0.3333, 0.5, 0.2581], ["H", 0.5, 0.8333, 0.2581], ["H", 0.5, 0.3333, 0.2581], ["H", 0.6667, 0.6667, 0.2581], ["H", 0.8333, 0.0, 0.2581], ["H", 0.6667, 0.1667, 0.2581], ["H", 0.8333, 0.5, 0.2581], ["H", 0.0, 0.8333, 0.2581], ["H", 0.0, 0.3333, 0.2581], ["Mg", 0.8295, 0.8372, 0.655], ["O", 0.8162, 0.2991, 0.6916], ["Mg", 0.4958, 0.9028, 0.8329], ["O", 0.9236, 0.248, 0.8523], ["O", 0.5039, 0.6994, 0.6837], ["O", 0.5957, 0.3572, 0.738], ["Mg", 0.6331, 0.193, 0.7217], ["Mg", 0.8459, 0.3389, 0.8806], ["O", 0.5106, 0.858, 0.7911], ["O", 0.5042, 0.4909, 0.8582], ["O", 0.8326, 0.1724, 0.9644], ["O", 0.7386, 0.5108, 0.6914], ["O", 0.6053, 0.1845, 0.8003], ["O", 0.9958, 0.0044, 0.9629], ["O", 0.8159, 0.7409, 0.8572], ["Mg", 0.9937, 0.2742, 0.938], ["Si", 0.4167, 0.5311, 0.6745], ["O", 0.0384, 0.0715, 0.7502], ["Si", 0.2, 0.7488, 0.6619], ["O", 0.4438, 0.5772, 0.7838], ["O", 0.4007, 0.0251, 0.9172], ["Mg", 0.296, 0.3722, 0.7806], ["O", 0.0548, 0.6492, 0.6804], ["O", 0.8067, 0.6568, 0.7996], ["O", 0.1777, 0.6901, 0.9128], ["O", 0.5016, 0.3538, 0.9077], ["O", 0.1541, 0.3895, 0.7518], ["Mg", 0.8512, 0.5239, 0.6562], ["Si", 0.1534, 0.0301, 0.7657], ["Mg", 0.6785, 0.4685, 0.9374], ["O", 0.032, 0.1531, 0.9113], ["Mg", 0.9269, 0.8552, 0.8233], ["O", 0.3337, 0.1437, 0.9636], ["O", 0.6845, 0.3534, 0.6358], ["Si", 0.0309, 0.5524, 0.9238], ["Mg", 0.7082, 0.6583, 0.7636], ["O", 0.88, 0.7123, 0.7405], ["O", 0.0118, 0.008, 0.6352], ["Mg", 0.1855, 0.2913, 0.7092], ["O", 0.675, 0.0222, 0.6905], ["O", 0.3286, 0.6931, 0.7482], ["O", 0.5168, 0.5105, 0.9626], ["Mg", 0.6491, 0.0565, 0.776], ["Si", 0.5801, 0.2314, 0.8327], ["O", 0.7152, 0.3719, 0.8478], ["O", 0.8403, 0.1877, 0.6368], ["O", 0.4563, 0.4336, 0.698], ["O", 0.3628, 0.7225, 0.85], ["O", 0.6661, 0.329, 0.9646], ["O", 0.8397, 0.6794, 0.6354], ["O", 0.0098, 0.5099, 0.96], ["O", 0.3078, 0.7029, 0.6402], ["O", 0.1798, 0.9412, 0.7389], ["Mg", 0.7255, 0.7459, 0.9431], ["O", 0.4703, 0.5088, 0.6409], ["O", 0.2951, 0.1906, 0.7715], ["O", 0.5297, 0.2268, 0.6881], ["O", 0.655, 0.629, 0.9064], ["Mg", 0.9864, 0.7045, 0.7751], ["O", 0.366, 0.5168, 0.9041], ["O", 0.0026, 0.4927, 0.6352], ["Mg", 0.4949, 0.84, 0.945], ["Si", 0.2855, 0.9988, 0.9433], ["Mg", 0.9188, 0.587, 0.7154], ["Mg", 0.4852, 0.2065, 0.7701], ["Si", 0.8498, 0.0977, 0.8336], ["O", 0.8187, 0.6554, 0.9626], ["O", 0.799, 0.1538, 0.7386], ["Mg", 0.8727, 0.7067, 0.8949], ["Si", 0.1644, 0.5508, 0.76], ["Si", 0.3707, 0.3413, 0.8425], ["O", 0.8762, 0.8747, 0.9133], ["O", 0.2437, 0.4539, 0.6803], ["O", 0.7132, 0.1928, 0.9059], ["O", 0.268, 0.3783, 0.8229], ["O", 0.1966, 0.1351, 0.6829], ["O", 0.5026, 0.0016, 0.9659], ["O", 0.3028, 0.1554, 0.6344], ["O", 0.5394, 0.8418, 0.9031], ["O", 0.3233, 0.8721, 0.6842], ["O", 0.1458, 0.2864, 0.6354], ["Mg", 0.5555, 0.0271, 0.8905], ["O", 0.9905, 0.2022, 0.693], ["Mg", 0.6642, 0.834, 0.7083], ["Si", 0.4768, 0.7283, 0.7687], ["O", 0.659, 0.8454, 0.9653], ["Mg", 0.3238, 0.882, 0.7306], ["Mg", 0.5171, 0.8645, 0.6607], ["O", 0.0209, 0.4108, 0.9076], ["Mg", 0.3563, 0.0711, 0.6695], ["O", 0.8338, 0.115, 0.7981], ["Mg", 0.7065, 0.8388, 0.8804], ["Mg", 0.3577, 0.1582, 0.8953], ["Mg", 0.9618, 0.1925, 0.7644], ["Mg", 0.6654, 0.1693, 0.9458], ["O", 0.0455, 0.5836, 0.7459], ["O", 0.1918, 0.8556, 0.9633], ["O", 0.4949, 0.0493, 0.7473], ["O", 0.1682, 0.8418, 0.6366], ["Mg", 0.2906, 0.5738, 0.8228], ["O", 0.0825, 0.9123, 0.7921], ["O", 0.8472, 0.8825, 0.6941], ["Si", 0.5004, 0.4946, 0.8955], ["O", 0.1652, 0.3352, 0.9635], ["Si", 0.831, 0.1596, 0.7029], ["Si", 0.1567, 0.1485, 0.6499], ["Si", 0.0175, 0.0139, 0.9277], ["Mg", 0.0277, 0.3545, 0.6614], ["Mg", 0.6772, 0.1937, 0.658], ["O", 0.8797, 0.5453, 0.9112], ["O", 0.6673, 0.8472, 0.6362], ["Mg", 0.3367, 0.4912, 0.9467], ["O", 0.3463, 0.6649, 0.9636], ["O", 0.9675, 0.0437, 0.8385], ["Mg", 0.3343, 0.6846, 0.8914], ["O", 0.6184, 0.7728, 0.7484], ["O", 0.6949, 0.9733, 0.8483], ["O", 0.1559, 0.5633, 0.7944], ["O", 0.2699, 0.2233, 0.8662], ["O", 0.1665, 0.0094, 0.9198], ["Mg", 0.983, 0.9039, 0.7218], ["Si", 0.5817, 0.3895, 0.703], ["Mg", 0.0715, 0.202, 0.8699], ["O", 0.4951, 0.0854, 0.8528], ["O", 0.4676, 0.2942, 0.8222], ["O", 0.5034, 0.0235, 0.6378], ["Mg", 0.7127, 0.5549, 0.8368]]}, "structure_after_r2scan": {"lattice_angstrom": [[9.228, 5.328, 0.0], [-9.228, 5.328, 0.0], [0.0, 0.0, 45.605]], "sites_fractional": [["Si", 0.9991, 0.4965, 0.5999], ["Si", 0.1651, 0.8331, 0.6007], ["Si", 0.9994, 0.9996, 0.5983], ["Si", 0.163, 0.3259, 0.5995], ["Si", 0.3248, 0.6693, 0.6026], ["Si", 0.332, 0.1654, 0.5981], ["Si", 0.4948, 0.5017, 0.6045], ["Si", 0.6649, 0.8348, 0.6013], ["Si", 0.5013, 0.0044, 0.6016], ["Si", 0.6695, 0.3367, 0.601], ["Si", 0.8322, 0.6672, 0.6004], ["Si", 0.8345, 0.1692, 0.6018], ["C", 0.1634, 0.6672, 0.5869], ["C", 0.333, 0.999, 0.587], ["C", 0.1662, 0.1648, 0.585], ["C", 0.329, 0.5011, 0.5896], ["C", 0.496, 0.833, 0.5885], ["C", 0.4991, 0.3366, 0.5886], ["C", 0.6623, 0.6651, 0.5882], ["C", 0.8326, 0.0007, 0.5872], ["C", 0.6668, 0.1678, 0.5871], ["C", 0.8344, 0.5018, 0.5865], ["C", 1.0, 0.8337, 0.5867], ["C", 0.0008, 0.3315, 0.5864], ["Si", 0.1663, 0.6668, 0.5456], ["Si", 0.3335, 0.9994, 0.5455], ["Si", 0.1662, 0.1662, 0.5445], ["Si", 0.3328, 0.5008, 0.5466], ["Si", 0.499, 0.8331, 0.5463], ["Si", 0.5004, 0.3349, 0.5463], ["Si", 0.6651, 0.6655, 0.5464], ["Si", 0.833, 0.0002, 0.5457], ["Si", 0.6668, 0.1667, 0.546], ["Si", 0.8336, 0.5003, 0.5456], ["Si", 0.0001, 0.833, 0.5454], ["Si", 0.9999, 0.3327, 0.5454], ["C", 0.1667, 0.5, 0.532], ["C", 0.3333, 0.8333, 0.532], ["C", 0.1667, 1.0, 0.532], ["C", 0.3333, 0.3333, 0.532], ["C", 0.5, 0.6667, 0.532], ["C", 0.5, 0.1667, 0.532], ["C", 0.6667, 0.5, 0.532], ["C", 0.8333, 0.8333, 0.532], ["C", 0.6667, 1.0, 0.532], ["C", 0.8333, 0.3333, 0.532], ["C", 0.0, 0.6667, 0.532], ["C", 0.0, 0.1667, 0.532], ["Si", 0.1667, 0.5, 0.4905], ["Si", 0.3333, 0.8333, 0.4905], ["Si", 0.1667, 1.0, 0.4905], ["Si", 0.3333, 0.3333, 0.4905], ["Si", 0.5, 0.6667, 0.4905], ["Si", 0.5, 0.1667, 0.4905], ["Si", 0.6667, 0.5, 0.4905], ["Si", 0.8333, 0.8333, 0.4905], ["Si", 0.6667, 1.0, 0.4905], ["Si", 0.8333, 0.3333, 0.4905], ["Si", 0.0, 0.6667, 0.4905], ["Si", 0.0, 0.1667, 0.4905], ["C", 0.1667, 0.6667, 0.4767], ["C", 0.3333, 0.0, 0.4767], ["C", 0.1667, 0.1667, 0.4767], ["C", 0.3333, 0.5, 0.4767], ["C", 0.5, 0.8333, 0.4767], ["C", 0.5, 0.3333, 0.4767], ["C", 0.6667, 0.6667, 0.4767], ["C", 0.8333, 0.0, 0.4767], ["C", 0.6667, 0.1667, 0.4767], ["C", 0.8333, 0.5, 0.4767], ["C", 0.0, 0.8333, 0.4767], ["C", 0.0, 0.3333, 0.4767], ["Si", 0.1667, 0.6667, 0.4353], ["Si", 0.3333, 0.0, 0.4353], ["Si", 0.1667, 0.1667, 0.4353], ["Si", 0.3333, 0.5, 0.4353], ["Si", 0.5, 0.8333, 0.4353], ["Si", 0.5, 0.3333, 0.4353], ["Si", 0.6667, 0.6667, 0.4353], ["Si", 0.8333, 0.0, 0.4353], ["Si", 0.6667, 0.1667, 0.4353], ["Si", 0.8333, 0.5, 0.4353], ["Si", 0.0, 0.8333, 0.4353], ["Si", 0.0, 0.3333, 0.4353], ["C", 1.0, 0.5, 0.4216], ["C", 0.1667, 0.8333, 0.4216], ["C", 0.0, 0.0, 0.4216], ["C", 0.1667, 0.3333, 0.4216], ["C", 0.3333, 0.6667, 0.4216], ["C", 0.3333, 0.1667, 0.4216], ["C", 0.5, 0.5, 0.4216], ["C", 0.6667, 0.8333, 0.4216], ["C", 0.5, 1.0, 0.4216], ["C", 0.6667, 0.3333, 0.4216], ["C", 0.8333, 0.6667, 0.4216], ["C", 0.8333, 0.1667, 0.4216], ["Si", 1.0, 0.5, 0.3801], ["Si", 0.1667, 0.8333, 0.3801], ["Si", 0.0, 0.0, 0.3801], ["Si", 0.1667, 0.3333, 0.3801], ["Si", 0.3333, 0.6667, 0.3801], ["Si", 0.3333, 0.1667, 0.3801], ["Si", 0.5, 0.5, 0.3801], ["Si", 0.6667, 0.8333, 0.3801], ["Si", 0.5, 1.0, 0.3801], ["Si", 0.6667, 0.3333, 0.3801], ["Si", 0.8333, 0.6667, 0.3801], ["Si", 0.8333, 0.1667, 0.3801], ["C", 0.1667, 0.6667, 0.3662], ["C", 0.3333, 0.0, 0.3662], ["C", 0.1667, 0.1667, 0.3662], ["C", 0.3333, 0.5, 0.3662], ["C", 0.5, 0.8333, 0.3662], ["C", 0.5, 0.3333, 0.3662], ["C", 0.6667, 0.6667, 0.3662], ["C", 0.8333, 0.0, 0.3662], ["C", 0.6667, 0.1667, 0.3662], ["C", 0.8333, 0.5, 0.3662], ["C", 0.0, 0.8333, 0.3662], ["C", 0.0, 0.3333, 0.3662], ["H", 0.1667, 0.6667, 0.3428], ["H", 0.3333, 0.0, 0.3428], ["H", 0.1667, 0.1667, 0.3428], ["H", 0.3333, 0.5, 0.3428], ["H", 0.5, 0.8333, 0.3428], ["H", 0.5, 0.3333, 0.3428], ["H", 0.6667, 0.6667, 0.3428], ["H", 0.8333, 0.0, 0.3428], ["H", 0.6667, 0.1667, 0.3428], ["H", 0.8333, 0.5, 0.3428], ["H", 0.0, 0.8333, 0.3428], ["H", 0.0, 0.3333, 0.3428], ["Si", 0.0012, 0.5001, 0.9976], ["Si", 0.1709, 0.8339, 0.0008], ["Si", 0.9989, 0.9994, 0.0001], ["Si", 0.1668, 0.3319, 0.9997], ["Si", 0.3341, 0.6639, 0.0], ["Si", 0.3335, 0.1631, 0.0003], ["Si", 0.5064, 0.503, 0.9994], ["Si", 0.6657, 0.8359, 0.001], ["Si", 0.5001, 0.9995, 0.002], ["Si", 0.6671, 0.3298, 0.0004], ["Si", 0.8322, 0.6643, 0.9994], ["Si", 0.8348, 0.1668, 0.0002], ["C", 0.1667, 0.665, 0.0129], ["C", 0.3341, 0.9998, 0.0151], ["C", 0.167, 0.1651, 0.0132], ["C", 0.3355, 0.4979, 0.0134], ["C", 0.4981, 0.8318, 0.0147], ["C", 0.5001, 0.3325, 0.013], ["C", 0.6689, 0.669, 0.0141], ["C", 0.8347, 0.0004, 0.0141], ["C", 0.6679, 0.1653, 0.0146], ["C", 0.8349, 0.499, 0.0129], ["C", 0.0012, 0.8325, 0.0126], ["C", 0.0017, 0.335, 0.0132], ["Si", 0.1662, 0.6658, 0.0547], ["Si", 0.3334, 0.0, 0.0558], ["Si", 0.1667, 0.1664, 0.0549], ["Si", 0.3339, 0.4995, 0.0549], ["Si", 0.4994, 0.8327, 0.0555], ["Si", 0.4997, 0.3332, 0.0548], ["Si", 0.6669, 0.667, 0.0551], ["Si", 0.8336, 0.0001, 0.0553], ["Si", 0.6671, 0.1665, 0.0555], ["Si", 0.834, 0.4998, 0.0546], ["Si", 0.9998, 0.833, 0.0547], ["Si", 0.0002, 0.3341, 0.0547], ["C", 0.1667, 0.5, 0.0689], ["C", 0.3333, 0.8333, 0.0689], ["C", 0.1667, 1.0, 0.0689], ["C", 0.3333, 0.3333, 0.0689], ["C", 0.5, 0.6667, 0.0689], ["C", 0.5, 0.1667, 0.0689], ["C", 0.6667, 0.5, 0.0689], ["C", 0.8333, 0.8333, 0.0689], ["C", 0.6667, 1.0, 0.0689], ["C", 0.8333, 0.3333, 0.0689], ["C", 0.0, 0.6667, 0.0689], ["C", 0.0, 0.1667, 0.0689], ["Si", 0.1667, 0.5, 0.1104], ["Si", 0.3333, 0.8333, 0.1104], ["Si", 0.1667, 1.0, 0.1104], ["Si", 0.3333, 0.3333, 0.1104], ["Si", 0.5, 0.6667, 0.1104], ["Si", 0.5, 0.1667, 0.1104], ["Si", 0.6667, 0.5, 0.1104], ["Si", 0.8333, 0.8333, 0.1104], ["Si", 0.6667, 1.0, 0.1104], ["Si", 0.8333, 0.3333, 0.1104], ["Si", 0.0, 0.6667, 0.1104], ["Si", 0.0, 0.1667, 0.1104], ["C", 0.1667, 0.6667, 0.1243], ["C", 0.3333, 0.0, 0.1243], ["C", 0.1667, 0.1667, 0.1243], ["C", 0.3333, 0.5, 0.1243], ["C", 0.5, 0.8333, 0.1243], ["C", 0.5, 0.3333, 0.1243], ["C", 0.6667, 0.6667, 0.1243], ["C", 0.8333, 0.0, 0.1243], ["C", 0.6667, 0.1667, 0.1243], ["C", 0.8333, 0.5, 0.1243], ["C", 0.0, 0.8333, 0.1243], ["C", 0.0, 0.3333, 0.1243], ["Si", 0.1667, 0.6667, 0.1656], ["Si", 0.3333, 0.0, 0.1656], ["Si", 0.1667, 0.1667, 0.1656], ["Si", 0.3333, 0.5, 0.1656], ["Si", 0.5, 0.8333, 0.1656], ["Si", 0.5, 0.3333, 0.1656], ["Si", 0.6667, 0.6667, 0.1656], ["Si", 0.8333, 0.0, 0.1656], ["Si", 0.6667, 0.1667, 0.1656], ["Si", 0.8333, 0.5, 0.1656], ["Si", 0.0, 0.8333, 0.1656], ["Si", 0.0, 0.3333, 0.1656], ["C", 1.0, 0.5, 0.1793], ["C", 0.1667, 0.8333, 0.1793], ["C", 0.0, 0.0, 0.1793], ["C", 0.1667, 0.3333, 0.1793], ["C", 0.3333, 0.6667, 0.1793], ["C", 0.3333, 0.1667, 0.1793], ["C", 0.5, 0.5, 0.1793], ["C", 0.6667, 0.8333, 0.1793], ["C", 0.5, 1.0, 0.1793], ["C", 0.6667, 0.3333, 0.1793], ["C", 0.8333, 0.6667, 0.1793], ["C", 0.8333, 0.1667, 0.1793], ["Si", 1.0, 0.5, 0.2208], ["Si", 0.1667, 0.8333, 0.2208], ["Si", 0.0, 0.0, 0.2208], ["Si", 0.1667, 0.3333, 0.2208], ["Si", 0.3333, 0.6667, 0.2208], ["Si", 0.3333, 0.1667, 0.2208], ["Si", 0.5, 0.5, 0.2208], ["Si", 0.6667, 0.8333, 0.2208], ["Si", 0.5, 1.0, 0.2208], ["Si", 0.6667, 0.3333, 0.2208], ["Si", 0.8333, 0.6667, 0.2208], ["Si", 0.8333, 0.1667, 0.2208], ["C", 0.1667, 0.6667, 0.2347], ["C", 0.3333, 0.0, 0.2347], ["C", 0.1667, 0.1667, 0.2347], ["C", 0.3333, 0.5, 0.2347], ["C", 0.5, 0.8333, 0.2347], ["C", 0.5, 0.3333, 0.2347], ["C", 0.6667, 0.6667, 0.2347], ["C", 0.8333, 0.0, 0.2347], ["C", 0.6667, 0.1667, 0.2347], ["C", 0.8333, 0.5, 0.2347], ["C", 0.0, 0.8333, 0.2347], ["C", 0.0, 0.3333, 0.2347], ["H", 0.1667, 0.6667, 0.2581], ["H", 0.3333, 0.0, 0.2581], ["H", 0.1667, 0.1667, 0.2581], ["H", 0.3333, 0.5, 0.2581], ["H", 0.5, 0.8333, 0.2581], ["H", 0.5, 0.3333, 0.2581], ["H", 0.6667, 0.6667, 0.2581], ["H", 0.8333, 0.0, 0.2581], ["H", 0.6667, 0.1667, 0.2581], ["H", 0.8333, 0.5, 0.2581], ["H", 0.0, 0.8333, 0.2581], ["H", 0.0, 0.3333, 0.2581], ["Mg", 0.8328, 0.8365, 0.6554], ["O", 0.8241, 0.2903, 0.6937], ["Mg", 0.4953, 0.852, 0.8341], ["O", 0.9252, 0.1968, 0.8521], ["O", 0.5128, 0.6878, 0.6844], ["O", 0.5867, 0.3144, 0.736], ["Mg", 0.6196, 0.1461, 0.7189], ["Mg", 0.841, 0.2854, 0.8784], ["O", 0.5025, 0.8058, 0.7927], ["O", 0.5104, 0.4694, 0.8583], ["O", 0.8334, 0.1694, 0.9647], ["O", 0.7349, 0.4843, 0.691], ["O", 0.6089, 0.1528, 0.7971], ["O", 0.9914, 0.0018, 0.9639], ["O", 0.8881, 0.6876, 0.8559], ["Mg", 0.9964, 0.2662, 0.9383], ["Si", 0.424, 0.5197, 0.6747], ["O", 0.029, 0.016, 0.7533], ["Si", 0.1998, 0.7298, 0.6614], ["O", 0.478, 0.5389, 0.7759], ["O", 0.3981, 0.0346, 0.9182], ["Mg", 0.3136, 0.3403, 0.7793], ["O", 0.0573, 0.6339, 0.6811], ["O", 0.8136, 0.6211, 0.7985], ["O", 0.161, 0.675, 0.9138], ["O", 0.5126, 0.367, 0.9109], ["O", 0.1636, 0.3501, 0.7504], ["Mg", 0.8508, 0.5211, 0.6556], ["Si", 0.1564, 0.9863, 0.7654], ["Mg", 0.6812, 0.4657, 0.9399], ["O", 0.044, 0.1486, 0.9118], ["Mg", 0.9538, 0.8144, 0.8233], ["O", 0.3261, 0.1378, 0.964], ["O", 0.6871, 0.3472, 0.6359], ["Si", 0.0139, 0.5381, 0.925], ["Mg", 0.7049, 0.6243, 0.7641], ["O", 0.8741, 0.6651, 0.7397], ["O", 0.0145, 0.0049, 0.6355], ["Mg", 0.1964, 0.2822, 0.7081], ["O", 0.6802, 0.0161, 0.6903], ["O", 0.3324, 0.6515, 0.7481], ["O", 0.5208, 0.5152, 0.9632], ["Mg", 0.6444, 0.0077, 0.7751], ["Si", 0.5835, 0.1892, 0.8302], ["O", 0.7222, 0.3221, 0.8466], ["O", 0.844, 0.185, 0.637], ["O", 0.4579, 0.4127, 0.6971], ["O", 0.3443, 0.6803, 0.8514], ["O", 0.6632, 0.318, 0.965], ["O", 0.8411, 0.6773, 0.6358], ["O", 0.0069, 0.5005, 0.9612], ["O", 0.3082, 0.6877, 0.6396], ["O", 0.1795, 0.9022, 0.7372], ["Mg", 0.7139, 0.7317, 0.9439], ["O", 0.4746, 0.5016, 0.6407], ["O", 0.2962, 0.148, 0.7716], ["O", 0.5275, 0.1995, 0.6859], ["O", 0.6529, 0.645, 0.9029], ["Mg", 0.9855, 0.6623, 0.7734], ["O", 0.363, 0.5056, 0.904], ["O", 0.0049, 0.4904, 0.6354], ["Mg", 0.4873, 0.8344, 0.9463], ["Si", 0.2826, 0.9893, 0.9448], ["Mg", 0.9109, 0.5326, 0.7153], ["Mg", 0.4841, 0.1629, 0.7672], ["Si", 0.851, 0.0454, 0.833], ["O", 0.817, 0.6553, 0.9639], ["O", 0.8097, 0.1263, 0.7384], ["Mg", 0.8847, 0.7038, 0.8958], ["Si", 0.1689, 0.5083, 0.7588], ["Si", 0.383, 0.3168, 0.843], ["O", 0.8701, 0.8705, 0.914], ["O", 0.252, 0.4486, 0.6807], ["O", 0.7082, 0.1473, 0.9053], ["O", 0.284, 0.3524, 0.8216], ["O", 0.2019, 0.1258, 0.6827], ["O", 0.496, 0.9988, 0.966], ["O", 0.3044, 0.15, 0.6341], ["O", 0.5107, 0.8296, 0.9044], ["O", 0.3281, 0.8494, 0.6835], ["O", 0.1499, 0.283, 0.6357], ["Mg", 0.5251, 0.0117, 0.8906], ["O", 0.9995, 0.1944, 0.6916], ["Mg", 0.6717, 0.8269, 0.709], ["Si", 0.4844, 0.6913, 0.7676], ["O", 0.6563, 0.8427, 0.9653], ["Mg", 0.3199, 0.8394, 0.7291], ["Mg", 0.5157, 0.851, 0.661], ["O", 0.9994, 0.3949, 0.9083], ["Mg", 0.3547, 0.0466, 0.6662], ["O", 0.8289, 0.065, 0.7982], ["Mg", 0.6901, 0.8469, 0.8883], ["Mg", 0.3444, 0.179, 0.9054], ["Mg", 0.9624, 0.146, 0.765], ["Mg", 0.6663, 0.1608, 0.945], ["O", 0.049, 0.541, 0.7451], ["O", 0.1921, 0.8472, 0.9647], ["O", 0.494, 0.0023, 0.7459], ["O", 0.1737, 0.8341, 0.6376], ["Mg", 0.2566, 0.5204, 0.8274], ["O", 0.1006, 0.8665, 0.7916], ["O", 0.8535, 0.8705, 0.6951], ["Si", 0.5046, 0.4966, 0.8942], ["O", 0.1681, 0.3328, 0.9639], ["Si", 0.8416, 0.1492, 0.703], ["Si", 0.1604, 0.1441, 0.6502], ["Si", 0.013, 0.0045, 0.929], ["Mg", 0.032, 0.3499, 0.6612], ["Mg", 0.6812, 0.1871, 0.6579], ["O", 0.865, 0.5389, 0.9165], ["O", 0.6692, 0.8434, 0.6366], ["Mg", 0.3388, 0.4896, 0.9468], ["O", 0.3428, 0.659, 0.9643], ["O", 0.9734, 0.9971, 0.838], ["Mg", 0.3148, 0.6647, 0.8925], ["O", 0.6346, 0.7718, 0.749], ["O", 0.6992, 0.9214, 0.8484], ["O", 0.1572, 0.5111, 0.7933], ["O", 0.2789, 0.2083, 0.8681], ["O", 0.1561, 0.9904, 0.9221], ["Mg", 0.9768, 0.8581, 0.7222], ["Si", 0.5786, 0.3598, 0.7019], ["Mg", 0.0732, 0.1548, 0.8684], ["O", 0.5047, 0.039, 0.8487], ["O", 0.4725, 0.2573, 0.8244], ["O", 0.5037, 0.0142, 0.6379], ["Mg", 0.754, 0.5176, 0.836]]}, "definitions": "The barrier for holes is the channel's valence edge less the insulator's, and that for electrons is the insulator's conduction edge less the channel's. By our own rule, the glass's valence edge passes over one filled level for every 20 anions, which in oxides usually puts it 0.2 to 0.7 eV under the highest, and with nitrogen can put it further. Its conduction edge passes over up to as many empty levels that are spread over fewer than ten atoms.", "run_times": ["r²SCAN and HSE06 on the channel's crystal (8 atoms): 8 s on 16 vCPUs (Intel Xeon).", "melt, quench and vibrations of the glass with PET-MAD, 6 runs (124 atoms): 2,793 to 3,827 s each on 4 vCPUs (AMD EPYC).", "r²SCAN relaxation of the glass in the DFT code, 6 runs (124 atoms): 147 to 289 s each on 16 vCPUs (AMD EPYC, Intel Xeon).", "levels of the glass in the DFT code, once with HSE06 and twice with dielectric-dependent PBE0, 6 runs (124 atoms): 283 to 440 s each on 16 vCPUs (AMD EPYC, Intel Xeon).", "melt and quench of the insulator on the channel with PET-MAD, 10 runs (295 atoms): 744 to 2,264 s each on 16 vCPUs (AMD EPYC, Intel Xeon).", "r²SCAN relaxation of the stack in the DFT code, 10 runs (391 atoms): 143 to 557 s each on 16 vCPUs (AMD EPYC, Intel Xeon)."]}